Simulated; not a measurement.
{"formula": "CaNbN2", "space_group": "R-3m", "property": "plasma frequency and Fermi velocity", "method": {"name": "r²SCAN", "program": "The DFT code and BoltzTraP2 26.3.1", "known_error": "In our tests on 28 metals, its plasma frequencies missed the measured ones by 13% in the median and were mostly too high, most of all in the magnets Fe and FeSn, at 1.7 and 2.6 times the measured."}, "notes": ["BoltzTraP2 interpolated the bands from 438 irreducible k-points. The sums over the Fermi surface are at 300 K, without spin–orbit coupling. The plasma frequency is Drude's, unscreened. All electrons are taken to have one mean free path λ, which isn't calculated. Correlations that make electrons heavier are left out."], "structure": {"cell": {"a": 3.173, "c": 16.65}, "sites": [["Ca", "3a", 0, 0, 0], ["Nb", "3b", 0, 0, 0.5], ["N", "6c", 0, 0, 0.2382]], "relaxed_in": "r²SCAN", "starting_structure": "a calculated one, made by putting other elements into a structure from the Materials Project or the Crystallography Open Database and relaxing it with the learned potential PET-OMat"}, "values": {"plasma_frequency_eV": 4.99, "rms_fermi_velocity_1e5_m_per_s": 5.39, "resistivity_times_mean_free_path_1e-16_ohm_m2": 11.2, "lowest_plasma_frequency_eV": 3.66, "highest_plasma_frequency_eV": 5.54, "resistivity_times_mean_free_path_along_best_axis_1e-16_ohm_m2": 9.21, "resistivity_times_mean_free_path_along_worst_axis_1e-16_ohm_m2": 20.1}, "ground_state": {"method": "r²SCAN", "program": "dft", "energy_above_hull_meV_per_atom": 19, "magnetic_order": "none"}, "notes_on_the_results": {"notes": ["The plasma frequency is 5.54 eV in the ab plane and 3.66 along c, with a root mean square of 4.99. On their own k-mesh, these sums have 0.40 states per eV and atom at the Fermi level.", "The resistivity times λ is 9.21 × 10⁻¹⁶ Ω m² in the ab plane and 20.1 along c, with a harmonic mean of 11.2."]}, "run_times": {"this_property": ["r²SCAN single point with band energies, 3 runs (4 atoms, 864 k-points): from 8 s (bands at 169 k-points) to 9 s (bands at 320 k-points) on 4 vCPUs (AMD EPYC), summing to 26 s.", "BoltzTraP2, band interpolation and Boltzmann transport, 2 runs (4 atoms, 2 bands): 6 s (438 irreducible k-points) and 7 s (169 irreducible k-points) on 4 vCPUs (AMD EPYC).", "Together these used 2.6 vCPU-minutes."]}}